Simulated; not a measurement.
{"formula": "Cu2Al2SeS3", "space_group": "C2", "property": "orbital make-up of the electronic states", "method": {"name": "r²SCAN, with Löwdin's projections of the states", "program": "our DFT code", "known_error": "In our tests on 61 crystals, our DFT code and VASP agreed within 0.05 eV on a centre and 1 point on a share nine times in ten, but another choice of orbitals often changes a share by 10 to 60% of itself, and typically moves a centre by 0.1 eV, or by 0.3 for an early metal's d and 0.7 for a metal's p."}, "notes": ["Our DFT code projects the states on free atoms' orbitals, made orthogonal by Löwdin's method, and our own script averages over energy, so counts and shares are approximate.", "A shell's centre is the mean energy of the middle 80% of its filled states, over all its element's atoms, and its marks are the means around their 10% and 90% points. Its count includes its share of the bonds, so a formally empty shell has one too.", "Energies are from the valence-band top, and states are counted down to −12 eV, or −17 for Al 3p, Se 4p and S 3p. A shell may have gaps between its marks, so its centre is a mean and needn't be a level. Weight in a distant band can pull a mark far out, and the centre too.", "The shares of the highest filled and the lowest empty state are means over any states that are degenerate with them. Those within 0.3 eV can differ, since a flatter band nearby can outweigh that state.", "These states are calculated without spin–orbit coupling, which would split Se 4p.", "The remaining notes are on the crystal's structure and ground state.", "r²SCAN puts Cu's and Ag's filled d levels too high, so such a compound's gap is typically 0.6 to 1.1 eV too narrow, and can close."], "caution": "Some of these results are doubtful; see the notes after them.", "structure": {"cell": {"a": 11.871, "b": 5.365, "c": 5.369, "beta": 116.57}, "sites": [["Cu", "4c", 0.1321, 0, 0.8676], ["Al", "4c", 0.1274, 0.5205, 0.3839], ["Se", "2a", 0, 0.2625, 0], ["S", "2b", 0, 0.7578, 0.5], ["S", "4c", 0.2501, 0.2652, 0.7413]], "relaxed_in": "r²SCAN", "starting_structure": "a calculated one from the Open Quantum Materials Database"}, "values": {"filled_shells": {"Cu 3d": {"electrons_per_atom": 9.8, "centre_eV": -1.57, "lower_mark_eV": -3.7, "upper_mark_eV": -0.6}, "Al 3p": {"electrons_per_atom": 1.6, "centre_eV": null, "lower_mark_eV": null, "upper_mark_eV": -2.2}, "Se 4p": {"electrons_per_atom": 4.8, "centre_eV": -3.62, "lower_mark_eV": -6.0, "upper_mark_eV": -0.8}, "S 3p": {"electrons_per_atom": 4.8, "centre_eV": -4.33, "lower_mark_eV": -6.4, "upper_mark_eV": -1.5}}, "shares_within_0.3_eV_of_the_valence_band_top_percent": {"Cu 3d": 56, "S 3p": 26, "Se 4p": 12, "Al 3p": 2, "the rest": 4}, "shares_within_0.3_eV_of_the_conduction_band_bottom_percent": {"Al 3p": 38, "S 3p": 5, "Cu 3d": 4, "Se 4p": 1, "the rest": 52}, "shares_of_the_highest_filled_state_percent": {"Cu 3d": 53, "S 3p": 33, "Se 4p": 10, "the rest": 3}, "shares_of_the_lowest_empty_state_percent": {"Al 3p": 15, "Cu 3d": 2, "S 3p": 2, "the rest": 81}}, "ground_state": {"method": "r²SCAN", "program": "our DFT code", "energy_above_hull_meV_per_atom": 5, "magnetic_order": "none"}, "notes_on_the_results": {"notes": ["Part of Al 3p lies far down, among the s bands, which pull its lower mark down to −14.1 eV, and can pull its centre too, which comes out at −7.37 eV, so neither is given as a value.", "The rest of the states lies in shells that aren't named, such as most elements' outer s, or in no orbital, as between the atoms. At the conduction-band bottom it is so large that the named shells are a poor description. Most metals' empty p shells aren't projected on, so their neighbours' counts and shares take in part of that weight."]}, "run_times": {"this_property": ["Our DFT code, r²SCAN single point with density of states (8 atoms, 180 k-points, 12×12×12 k-mesh for the density of states): 27 s on 16 vCPUs (AMD EPYC)."]}}